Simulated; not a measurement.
{"formula": "Na5CoO2S", "space_group": "P4/mmm", "property": "magnetic ground state among collinear orders", "method": {"name": "r²SCAN", "program": "dft", "known_error": "On insulators without a U in our tests, it told rightly whether a magnet has a net moment or is an antiferromagnet in 124 of 135, missed measured ordered moments by 0.4 μB on average, and gave an order to 9 of 22 that really have none. Its competing phases and elements may have used any of our builds. Put on one zero, their energies agreed within 0.13 meV per atom in nine of ten, but about one magnetic run in fifty ended in another state."}, "notes": ["The moments are spins alone, and a site's is that within a sphere whose radius is about 0.4 of its atom's shortest bond."], "caution": "Some of these results are doubtful; see the notes after them.", "values": {"magnetic_order": "antiferromagnetic", "kind_of_order_is_decided_in_this_method": true, "net_moment_μB_per_formula_unit": 0.0, "site_moments_μB": {"Co": [1.7, -1.7], "O": [0.11, -0.11]}, "list_of_orders_from_another_structure_or_filling": [{"order": "an order that has the ground state's share of opposed spins among its nearest pairs (spins opposed in all of the Co–Co pairs at 4.56 Å and all at 7.97 Å)", "energy_meV_per_magnetic_atom": -8.9}, {"order": "spins opposed in all of the Co–Co pairs at 4.56 Å and none at 7.97 Å", "energy_meV_per_magnetic_atom": -8.9}, {"order": "spins opposed in half of the Co–Co pairs at 4.56 Å and none at 7.97 Å", "energy_meV_per_magnetic_atom": -5.6}, {"order": "spins opposed in half of the Co–Co pairs at 4.56 Å and all at 7.97 Å", "energy_meV_per_magnetic_atom": -5.6}, {"order": "parallel spins", "energy_meV_per_magnetic_atom": 0}]}, "structure": {"cell": {"a": 4.552, "c": 8.019}, "sites": [["Na", "1a", 0, 0, 0], ["Na", "4i", 0, 0.5, 0.2451], ["Co", "1b", 0, 0, 0.5], ["O", "2g", 0, 0, 0.2808], ["S", "1c", 0.5, 0.5, 0]], "relaxed_in": "r²SCAN", "starting_structure": "a measured one from the Crystallography Open Database"}, "ground_state": {"method": "r²SCAN", "program": "dft", "energy_above_hull_meV_per_atom": 0}, "notes_on_the_results": {"notes": ["By their coarse meshes of k-points, the list's energies can be several meV off.", "The runs in the list of orders may have had another structure, spin state or filling of the orbitals than the ground state, so their energies needn't measure the coupling of its spins.", "Spins are opposed in all of the Co–Co pairs at 4.55 Å and in none at 6.44 Å. The spins form alternating (111) layers, 3.0 Å apart.", "This is the lowest state found from seven collinear starts and from another calculation's result. The list's distances and energies, per Co, are from rougher runs with fewer k-points, on the structure to which parallel spins first relaxed. With the two compared states relaxed and with the full k-points, this state lies 7.3 meV per Co below parallel spins. The two may differ in their structure, moments or orbitals as well as their order, so that needn't be a coupling of the spins, and the lead may be smaller. The list leaves out further states.", "Parallel spins end 61 meV per Co lower from a later start than from an earlier one, which may come from another structure, other moments or another filling of the orbitals.", "In its magnetic order, a distortion shifts atoms by up to 0.02 Å, which is averaged out in the structure that is given.", "Without a U, the gap in r²SCAN of a compound with moments on an open d shell can be several times too narrow.", "The search for the ground state also went on from the structure and moments of another calculation of this crystal, which had ended lower than its usual starts, and whose times aren't counted here."]}}